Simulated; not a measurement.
{"formula": "ZnTe", "space_group": "F-43m", "property": "band gap under pressure", "method": {"name": "r²SCAN+rVV10, from cells of slightly less and more volume with the shape and atoms relaxed, at 0 K", "program": "dft", "known_error": "In our tests of r²SCAN on nine mostly stiff crystals without moments, the gap's dE/d ln V was on average 1.0 eV from the measured one and its dE/dP 7 meV per GPa, though a soft crystal's error per GPa can be many times that."}, "notes": ["The slopes leave out spin–orbit coupling, which can change them.", "The remaining notes are on the crystal's structure and ground state.", "The gap in r²SCAN+rVV10 is typically 20 to 30% too narrow, by our tests.", "With spin–orbit coupling a gap in r²SCAN+rVV10 is usually too narrow, so it needn't be nearer the real one than the gap without."], "values": {"gap_slope_with_pressure_meV_per_GPa": 97.5, "gap_slope_with_log_volume_eV": -5.09, "least_direct_gap_slope_with_log_volume_eV": -5.09, "hydrostatic_bulk_modulus_GPa": 52.2}, "measured": ["The measured bulk modulus is 51 GPa (quoted by Toher et al., arXiv:1611.05714, 2016).", "Crystals usually soften as they warm, so a modulus that is measured at room temperature tends to lie below the true one at 0 K.", "Measured: bulk modulus 51 GPa.", "Measured: bulk modulus 50.9 GPa.", "Measured: bulk modulus 51 GPa (cubic ZnS type, mean cation polyhedral modulus, equals crystal's by symmetry).", "Measured: pressure slope of the gap 83 meV/GPa (direct).", "Measured: pressure slope of the gap 83 meV/GPa (zincblende, direct gap).", "Measured: pressure slope of the gap 83 meV/GPa."], "structure": {"cell": {"a": 6.082}, "sites": [["Zn", "4a", 0, 0, 0], ["Te", "4c", 0.25, 0.25, 0.25]], "relaxed_in": "r²SCAN+rVV10", "starting_structure": "a measured one from the Crystallography Open Database"}, "ground_state": {"method": "r²SCAN+rVV10", "program": "dft", "energy_above_hull_meV_per_atom": 0, "band_gap_eV": 1.83, "band_gap_with_spin_orbit_eV": 1.56, "magnetic_order": "none"}, "notes_on_the_results": {"notes": ["With 2% less and more volume (steps of 0.02 in ln V), and the shape and atoms relaxed, the pressure changes by +1.09 and −1.00 GPa, which is a bulk modulus of 52.2 GPa.", "The r²SCAN+rVV10 gap changes by +103 meV when squeezed and by −101 meV when stretched, so dE/d ln V is −5.09 eV and dE/dP is 97.5 meV per GPa.", "The gap stays direct, so the least direct gap has nearly the same slope."]}, "run_times": {"this_property": ["r²SCAN+rVV10 relaxation in a fixed cell, 3 runs (2 atoms, 9×9×9 k-mesh, 1 step): 9 to 13 s each on 4 vCPUs, summing to 31 s.", "r²SCAN+rVV10 single point with band energies, 3 runs (2 atoms, 6×6×6 k-mesh, bands at 32 k-points): 5 to 6 s each on 4 vCPUs (AMD EPYC), summing to 16 s.", "Together these used 3.1 vCPU-minutes."]}}